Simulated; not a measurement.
{"material": "amorphous SiO₂/largely crystalline HfO₂ with an oxide layer of 75% Sc and 25% Gd", "family": "dipole layers between amorphous silica and largely crystalline hafnia", "design": {"dopant": "Sc", "codopant": "Gd", "share": 25}, "added_cations_1e14_per_cm2": {"Gd": 1.81, "Sc": 5.44}, "method": "Learned potentials made this structure. NEP89 quenched the two films, and PET-MAD relaxed them, and then, with every mass set to 25 u, melted the middle of the stack at 5000 K, held it at 3200 K for 4.5 ps, cooled it to 1400 K in 9 ps and then to 100 K, and relaxed it. r²SCAN in VASP at 420 eV (PAW, Γ point, dipole correction) then relaxed it for up to 12 steps, towards 0.12 eV/Å. Atoms tagged 0 stayed where the potentials put them, and those tagged 2 moved as one body. A threshold shift is the vacuum step of a blank, which is the same stack with a layer of HfO₂, less this stack's. The learned potential is poor for open 4f shells, so it melted Y in place of Gd, and only the DFT relaxation tells the two apart. There Gd is trivalent, with its 4f electrons held in the core, so their levels are left out of the gap. Our DFT code has no PAW file of Eu, Gd or Yb with 4f in the core, so VASP calculated these cells. The undoped ones are our DFT code's.", "check_against_measurements": "This method missed its check: for six elements, differences between mean shifts were 0.32 V off, where 0.25 was allowed and predicting no change gives 0.44. That supports a large change's direction, and not its size. The other quantities are unchecked. Measured with Gd alone, in other stacks: about −0.35 V from a cap of unknown dose, though +0.11 V without the gate's silicon overlayer (Caraveo-Frescas et al., Applied Physics Letters, 2012). Measured with Sc alone, in other stacks: −0.05 V for a whole film of its oxide, with fixed charge taken out (Adachi et al., ECS Transactions 11(4), 157, 2007).", "limits": "There is no silicon channel, gate metal or fixed charge, and the layer was put at the interface by hand. The potentials have no explicit long-range electrostatics. PET-MAD's energies favour large dipoles more than r²SCAN's do, so it probably exaggerates differences between layers. The slab's free faces can set its gap. The melt's height is fixed by an assumed volume for each oxide, which the added thickness mostly repeats.", "note": "This is one small glass. Its step scatters from glass to glass by 0.6 to 1.2 V, depending on the layer, so only the mean of many is a prediction. A state's shares are of its weight inside VASP's PAW spheres, and another division would give other shares.", "zero_of_the_shifts": "The blank only adds HfO₂ to HfO₂, which should shift nothing, yet its vacuum step lies 0.26 ± 0.05 V from that of the stack with no layer, for an unknown cause. So the zero of these shifts is unsure by about that much, and those from the blank were mostly more negative than the measured ones.", "threshold_shift_of_all_cells_V": {"mean": -0.302, "standard_error": 0.073, "cells": 128, "mean_from_the_stack_with_no_layer": -0.037}, "r2SCAN": {"vacuum_step_hafnia_less_silica_eV": 0.339, "slab_gap_eV": 2.58, "highest_filled_state_shares": {"O": 0.93, "Si": 0.01, "Hf": 0.05, "Sc": 0.01, "Gd": 0.0}, "lowest_empty_state_shares": {"O": 0.66, "Si": 0.33, "Hf": 0.0, "Sc": 0.0, "Gd": 0.0}, "threshold_shift_V": -1.69, "largest_force_left_eV_per_angstrom": 0.133, "dopants": {"Gd": {"effective_coordination_number": 5.41, "oxygen_bond_angstrom": 2.302, "share_of_its_oxygens_on_Si": 0.46, "share_of_its_oxygens_on_Hf": 0.62}, "Sc": {"effective_coordination_number": 4.99, "oxygen_bond_angstrom": 2.093, "share_of_its_oxygens_on_Si": 0.52, "share_of_its_oxygens_on_Hf": 0.43}}, "Si_O_Si_bridges": 40, "oxygens_on_one_Si": 15, "O_O_bonds": 0}, "structure_from_the_learned_potentials": {"cell_angstrom": [10.5, 10.5, 29.0], "elements": "O O O O Si O O Si O Si O Si O O O O O Si Si O O Si Si Si O Si O O O Si O O O Si Si O O O Si O Si O O Si O Si O O Si O O O O O Si O O O O O O Si O Si Si O O O Si O O Si O O Hf O O O O O Hf O Hf Hf O O O Hf Hf O Hf Hf O O Hf Hf O O O O O O O O O Hf O O Hf Hf O O O O O O O Hf O O O Hf Hf Hf O Hf Hf O O O Hf O O O Hf O O O Hf O Hf O Hf O O Sc Gd O O O O O O Sc Gd Sc O O Sc Sc O O Sc O", "tags": "11101010110011101010101001111111010100000111000000000001100111001111000111221212221211212222211111112212122121221211212111211122221221122111212211111111111111111111", "positions_angstrom": [[0.998, 3.446, 13.572], [8.33, 6.568, 12.343], [2.208, 7.892, 12.622], [5.884, 2.443, 5.77], [1.052, 0.855, 11.589], [0.564, 1.267, 5.685], [8.164, 2.406, 12.77], [8.22, 1.629, 8.57], [9.017, 6.208, 9.738], [4.25, 5.124, 10.597], [4.979, 0.571, 7.535], [3.121, 4.092, 7.952], [7.754, 10.353, 12.011], [1.434, 9.886, 11.022], [2.491, 7.754, 10.074], [8.508, 2.124, 5.53], [0.064, 5.381, 12.053], [9.2, 8.319, 6.147], [2.744, 7.714, 8.557], [8.0, 7.351, 5.541], [5.659, 1.114, 10.015], [5.835, 0.018, 8.788], [6.658, 9.541, 12.956], [1.862, 1.843, 9.047], [3.276, 1.653, 5.901], [5.775, 8.059, 10.44], [8.487, 1.754, 10.176], [3.255, 5.1, 9.234], [9.572, 4.642, 14.599], [1.461, 8.306, 11.311], [8.919, 8.932, 17.546], [3.364, 4.769, 11.882], [7.012, 6.582, 7.818], [0.35, 4.945, 13.603], [3.934, 6.487, 6.439], [5.159, 9.105, 9.257], [9.583, 1.3, 7.766], [5.411, 6.386, 5.745], [4.66, 1.943, 6.719], [0.157, 7.94, 5.498], [6.974, 6.236, 6.217], [2.231, 1.263, 12.596], [3.25, 1.984, 9.919], [9.576, 8.752, 15.976], [1.915, 0.639, 7.955], [9.534, 1.0, 6.163], [1.792, 3.168, 8.084], [2.84, 7.321, 5.58], [8.152, 7.243, 8.778], [7.395, 0.229, 8.382], [2.162, 9.77, 5.694], [4.149, 7.168, 7.881], [7.429, 4.682, 5.898], [3.195, 5.057, 6.664], [1.643, 8.293, 6.077], [4.63, 2.181, 12.266], [5.069, 6.574, 10.502], [9.048, 9.944, 5.896], [7.467, 2.858, 7.812], [7.088, 8.358, 13.908], [5.223, 3.809, 10.346], [8.566, 1.227, 11.74], [4.41, 3.12, 7.809], [1.981, 0.748, 6.31], [4.701, 2.272, 10.629], [0.787, 1.726, 10.216], [7.31, 8.07, 9.888], [10.099, 0.934, 12.299], [7.337, 3.072, 6.204], [9.196, 7.953, 7.75], [1.437, 8.235, 7.674], [9.52, 6.446, 11.32], [2.609, 9.162, 17.709], [1.917, 3.746, 17.492], [2.195, 0.547, 23.074], [0.442, 6.946, 23.499], [5.514, 8.036, 18.112], [2.198, 9.794, 21.49], [9.616, 3.823, 17.595], [5.696, 9.801, 21.487], [9.194, 0.548, 23.072], [5.695, 7.274, 21.688], [9.502, 9.834, 19.417], [5.695, 0.551, 23.071], [9.303, 6.308, 18.342], [5.611, 8.876, 11.817], [5.695, 2.024, 21.681], [0.391, 2.176, 17.984], [7.446, 8.388, 21.97], [7.446, 4.506, 23.444], [5.694, 5.8, 23.075], [0.446, 3.134, 21.972], [3.946, 4.505, 23.447], [0.428, 3.594, 19.79], [7.454, 7.278, 17.969], [2.865, 7.316, 14.444], [4.181, 0.592, 19.494], [6.604, 4.772, 14.275], [4.514, 6.493, 14.002], [3.857, 3.304, 19.838], [0.445, 4.504, 23.444], [9.196, 7.269, 21.678], [4.125, 3.674, 14.828], [7.448, 6.948, 23.497], [9.063, 1.064, 18.249], [7.446, 3.138, 21.97], [2.195, 7.266, 21.684], [0.658, 8.909, 15.885], [3.944, 8.386, 21.974], [8.921, 4.586, 19.322], [7.445, 9.756, 23.445], [0.444, 9.753, 23.441], [7.372, 3.312, 19.796], [2.195, 2.017, 21.683], [3.187, 9.262, 14.78], [2.263, 1.221, 17.683], [3.943, 6.946, 23.502], [5.567, 4.298, 19.264], [9.196, 2.02, 21.683], [3.548, 6.591, 16.338], [1.685, 6.268, 18.394], [2.301, 4.613, 19.356], [3.944, 3.137, 21.972], [5.154, 5.383, 15.559], [3.81, 8.59, 19.902], [2.414, 10.272, 19.396], [2.194, 5.797, 23.076], [5.694, 4.552, 21.489], [3.944, 1.697, 23.498], [3.946, 9.755, 23.448], [7.943, 0.645, 16.684], [7.444, 1.698, 23.496], [9.192, 9.797, 21.487], [3.268, 1.318, 15.178], [5.591, 9.717, 19.287], [9.196, 4.546, 21.486], [0.445, 1.695, 23.502], [5.085, 3.939, 17.301], [3.466, 7.364, 18.195], [0.495, 8.684, 19.857], [9.195, 5.8, 23.07], [6.747, 6.431, 16.312], [0.446, 8.383, 21.97], [2.197, 4.546, 21.491], [7.786, 2.178, 15.457], [3.495, 2.69, 16.696], [6.312, 2.686, 13.89], [6.348, 0.193, 17.697], [1.295, 5.924, 14.524], [10.477, 7.767, 11.093], [0.584, 0.74, 19.52], [8.766, 9.965, 15.287], [7.546, 8.81, 19.758], [3.804, 0.246, 13.642], [0.149, 5.651, 16.714], [2.028, 10.353, 16.138], [5.822, 0.227, 13.737], [4.081, 5.757, 19.303], [2.985, 3.283, 13.174], [9.643, 2.519, 14.531], [0.135, 1.61, 16.01], [9.243, 7.205, 15.615], [7.762, 6.524, 14.256], [7.044, 5.734, 19.172]]}, "structure_after_r2SCAN": {"cell_angstrom": [10.5, 10.5, 29.0], "elements": "O O O O Si O O Si O Si O Si O O O O O Si Si O O Si Si Si O Si O O O Si O O O Si Si O O O Si O Si O O Si O Si O O Si O O O O O Si O O O O O O Si O Si Si O O O Si O O Si O O Hf O O O O O Hf O Hf Hf O O O Hf Hf O Hf Hf O O Hf Hf O O O O O O O O O Hf O O Hf Hf O O O O O O O Hf O O O Hf Hf Hf O Hf Hf O O O Hf O O O Hf O O O Hf O Hf O Hf O O Sc Gd O O O O O O Sc Gd Sc O O Sc Sc O O Sc O", "tags": "11101010110011101010101001111111010100000111000000000001100111001111000111221212221211212222211111112212122121221211212111211122221221122111212211111111111111111111", "positions_angstrom": [[0.901, 3.53, 13.443], [8.326, 6.58, 12.16], [1.955, 8.205, 12.544], [5.884, 2.443, 5.77], [0.931, 0.929, 11.51], [0.564, 1.267, 5.685], [7.994, 2.481, 12.655], [8.22, 1.629, 8.57], [8.985, 6.11, 9.609], [4.236, 5.137, 10.591], [4.979, 0.571, 7.535], [3.121, 4.092, 7.952], [7.722, 10.382, 11.881], [1.159, 10.001, 10.784], [2.498, 7.892, 10.069], [8.508, 2.124, 5.53], [0.091, 5.398, 11.823], [9.2, 8.319, 6.147], [2.754, 7.734, 8.558], [8.0, 7.351, 5.541], [5.657, 1.125, 10.001], [5.835, 0.018, 8.788], [6.651, 9.6, 12.877], [1.862, 1.843, 9.047], [3.276, 1.653, 5.901], [5.769, 8.065, 10.429], [8.475, 1.819, 10.142], [3.252, 5.118, 9.219], [9.44, 4.795, 14.305], [1.31, 8.447, 11.15], [8.775, 9.232, 17.147], [3.33, 4.758, 11.843], [7.012, 6.582, 7.818], [0.29, 5.046, 13.403], [3.934, 6.487, 6.439], [5.177, 9.093, 9.217], [9.583, 1.3, 7.766], [5.411, 6.386, 5.745], [4.66, 1.943, 6.719], [0.157, 7.94, 5.498], [6.974, 6.236, 6.217], [2.151, 1.229, 12.486], [3.249, 1.956, 9.891], [9.48, 8.987, 15.585], [1.915, 0.639, 7.955], [9.534, 1.0, 6.163], [1.792, 3.168, 8.084], [2.84, 7.321, 5.58], [8.152, 7.243, 8.778], [7.395, 0.229, 8.382], [2.162, 9.77, 5.694], [4.149, 7.168, 7.881], [7.429, 4.682, 5.898], [3.195, 5.057, 6.664], [1.643, 8.293, 6.077], [4.569, 2.172, 12.21], [5.053, 6.588, 10.488], [9.048, 9.944, 5.896], [7.467, 2.858, 7.812], [7.097, 8.381, 13.759], [5.212, 3.82, 10.316], [8.472, 1.292, 11.689], [4.41, 3.12, 7.809], [1.981, 0.748, 6.31], [4.687, 2.285, 10.588], [0.75, 1.876, 10.183], [7.317, 8.058, 9.895], [10.01, 1.085, 12.279], [7.337, 3.072, 6.204], [9.196, 7.953, 7.75], [1.437, 8.235, 7.674], [9.512, 6.428, 11.145], [2.375, 9.436, 17.41], [1.763, 4.034, 17.185], [2.009, 0.853, 22.706], [0.256, 7.252, 23.13], [5.337, 8.285, 17.787], [2.012, 10.1, 21.122], [9.471, 4.074, 17.279], [5.509, 10.107, 21.119], [9.008, 0.854, 22.704], [5.509, 7.58, 21.319], [9.335, 10.124, 19.082], [5.508, 0.857, 22.703], [9.127, 6.582, 18.036], [5.56, 8.956, 11.756], [5.508, 2.33, 21.313], [0.231, 2.44, 17.69], [7.26, 8.694, 21.602], [7.259, 4.812, 23.076], [5.508, 6.107, 22.707], [0.26, 3.44, 21.604], [3.76, 4.811, 23.079], [0.257, 3.88, 19.449], [7.296, 7.554, 17.661], [2.677, 7.563, 14.293], [4.04, 0.875, 19.094], [6.422, 4.966, 14.027], [4.301, 6.765, 13.747], [3.686, 3.6, 19.472], [0.259, 4.81, 23.076], [9.009, 7.575, 21.31], [3.972, 3.958, 14.681], [7.262, 7.254, 23.129], [8.897, 1.328, 17.913], [7.26, 3.444, 21.602], [2.009, 7.573, 21.316], [0.571, 9.128, 15.473], [3.758, 8.692, 21.606], [8.739, 4.86, 18.983], [7.259, 10.062, 23.077], [0.257, 10.059, 23.073], [7.195, 3.606, 19.453], [2.009, 2.323, 21.315], [3.13, 9.47, 14.655], [2.116, 1.514, 17.405], [3.757, 7.252, 23.134], [5.411, 4.627, 18.968], [9.01, 2.326, 21.315], [3.378, 6.802, 16.107], [1.523, 6.567, 18.132], [2.144, 4.904, 19.04], [3.758, 3.443, 21.604], [4.991, 5.677, 15.281], [3.636, 8.907, 19.556], [2.254, 10.586, 19.062], [2.008, 6.103, 22.708], [5.508, 4.858, 21.121], [3.758, 2.003, 23.13], [3.76, 10.061, 23.079], [7.816, 0.76, 16.383], [7.258, 2.004, 23.128], [9.006, 10.103, 21.119], [3.267, 1.596, 14.89], [5.418, 9.983, 18.931], [9.01, 4.852, 21.118], [0.259, 2.001, 23.134], [4.98, 4.25, 17.021], [3.286, 7.663, 17.92], [0.304, 8.972, 19.507], [9.008, 6.106, 22.702], [6.625, 6.641, 16.039], [0.26, 8.689, 21.601], [2.011, 4.852, 21.123], [7.743, 2.393, 15.308], [3.413, 2.964, 16.515], [6.173, 2.854, 13.855], [6.173, 0.39, 17.306], [1.196, 6.07, 14.288], [10.408, 7.771, 10.829], [0.409, 1.025, 19.196], [8.695, 10.217, 14.876], [7.38, 9.101, 19.38], [3.837, 0.33, 13.468], [0.079, 5.888, 16.471], [1.859, 10.667, 15.824], [5.853, 0.285, 13.68], [3.907, 6.056, 18.99], [2.879, 3.249, 13.145], [9.556, 2.612, 14.283], [0.106, 1.746, 15.744], [9.192, 7.411, 15.334], [7.766, 6.532, 14.077], [6.879, 6.037, 18.863]]}, "run_times": ["melt and quench of 2 cells with the learned potential PET-MAD, 64 runs (164 atoms): 2,049 to 6,253 s each on 4 vCPUs (AMD EPYC, Intel Xeon).", "r²SCAN relaxation in VASP, 128 runs (164 atoms): 1,185 to 4,456 s each on 16 vCPUs (AMD EPYC, Intel Xeon).", "HSE06 single point in VASP, 4 runs (164 atoms): 1,251 to 1,996 s each on 16 vCPUs (AMD EPYC, Intel Xeon)."]}